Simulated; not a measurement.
{"what": "The least recoil energy that knocks O off a surface, as in sputtering and in the ion step of plasma atomic layer etching", "surface": "bare Ru(10-10), then modified (added O: 6 in the cell, or 6.5 per nm²)", "kick": "It's given to the O atom, along the outward normal.", "series": "Other records change the material, its ending, the modifier, its coverage, the kicked atoms or the angle.", "method": "Born–Oppenheimer molecular dynamics in plane-wave PAW DFT, with r²SCAN in VASP, a cutoff of 400 eV and no dipole correction. It has a shifted 2×2 mesh, Gaussian smearing of 0.2 eV, whose free energy it follows, and the PAW files O and Ru.", "search": "The kicked atoms are given one common velocity, and the rest start still, at 0 K. Velocity Verlet moves them on VASP's forces, with no thermostat and a time step that keeps each move under about 0.1 Å. As bonds stretch, the electrons are solved again from spin-polarised starts, and a lower state is taken. A trial near the threshold then goes back to about where that state became the lower. The energy that it still gains is added to the outward motion of the kicked atoms and their ligands. A trial ends once the leading atom has turned back, or has come clear, with whatever it carries, by 2.5 Å more than the covalent radii's sum and at least 4 Å, or by 0.8 Å less once it's over the whole slab and pulled by under 0.2 eV/Å. One that does neither in 1.6 ps or 700 steps, or that nears the slab's next image, counts as not leaving. One that is clear counts as leaving if it has energy to spare. That is its kinetic energy along the normal, less the binding that remains and the numerical drift of the total energy, of which a hot molecule, or one with atoms that weren't kicked, is charged only its rise's share. The binding comes from the slab and the fragment calculated apart, each neutral and as it stands. Kicks are tried until one that takes it off and one that doesn't lie within 6%. That assumes that a stronger kick never does less, which can fail where the atom runs into others or can take them with it. Where that seemed likely, a weaker kick was tried too.", "limits": "This is one site and one direction, and counts only the first flight. What leaves is taken to be neutral, and the electrons stay in their lowest state that was found. Their total spin is free to change, which a real flight may be too quick for, and would then cost more. There are no vibrations, which would spread the threshold, and no spin–orbit coupling, which would lower it for a heavy open-shell atom. It isn't the ion energy at which sputtering begins, since an ion passes on only part of its energy, and that has to be turned outwards.", "check_against_measurements": "Three thresholds in r²SCAN were checked against electron-beam damage. A threshold's largest part is the energy to free an atom, which was checked by 24 elements' cohesive energies, without zero-point or spin–orbit terms. In r²SCAN those are a mean of 0.36 eV (6%) off, and the differences between elements 0.51 eV (25%), of which 94% have the right sign. The three thresholds meet the marks that were set beforehand, but those differences miss theirs, of 20%, so a comparison between elemental solids is rough. Its bonds to other elements weren't checked.", "slab": "Ru₆₄O₆, over 92 Å². The slab was cut from the bulk crystal, with 8 atomic layers. The lowest 2 are held at the bulk's places. The modified layer is the lowest, in r²SCAN+rVV10 in our DFT code, of those that learned potentials proposed after 8,540 trial structures. A plasma leaves a layer that is less ordered, and often thicker. Its lattice is r²SCAN+rVV10's, from our DFT code. Its free atoms were relaxed in r²SCAN in VASP, to a largest force of 0.04 eV/Å.", "threshold_in_r²SCAN": {"eV": 5.94, "between_eV": [5.783, 6.101], "found": "as the middle of those two kicks, to within 2.7%", "the_O_leaves_just_above_it_as": "O", "ratio_to_the_frozen_removal_energy": 1.08}, "the_kicked_atoms": {"about": "In r²SCAN, before the kick. Bonds are judged by distance, up to 1.25 times the covalent radii's sum, but none is counted between a compound's cations, and only one for an H on a non-metal. Bader's charges scatter by about 0.1 e between like atoms.", "kicked_mass_Da": 16.0, "depth_of_the_O_under_the_highest_atom_Å": 0.0, "bonds_to_the_rest_Å": {"O–Ru": [2.01, 2.02, 2.03]}, "Bader_charges_e": {"the_kicked_O": -0.79, "mean_of_the_atoms_that_hold_it": {"Ru": 0.4}}}, "frozen_removal_energy": {"about": "The energy to take the kicked atoms far away with every atom frozen, theirs and the slab's, as single points on the r²SCAN structure. The slab and the free atoms are each neutral, and each the lowest that a few starting spins led to. The other methods start from r²SCAN's electronic states, and only rVV10 has long-range dispersion. Nothing relaxes, so it's more than a desorption energy.", "eV": {"r²SCAN": 5.5, "r²SCAN+rVV10": 5.62, "PBEsol": 6.26, "RPBE": 5.16}, "the_methods": "agree that it costs energy", "spread_eV": 1.1, "spread_%_of_r²SCAN's": 20.0, "moments_in_r²SCAN_μB": {"free O": 2, "the slab that is left": 0.09}}, "trials_in_r²SCAN": [{"kick_eV": 5.783, "outcome": "the O turned back", "after_fs": 106, "steps_calculated": 47, "highest_rise_Å": 2.33, "gained_by_changes_of_spin_state_eV": 0.03, "drift_of_the_total_energy_%_of_the_kick": -0.5}, {"kick_eV": 6.101, "outcome": "O leaves", "after_fs": 78, "steps_calculated": 39, "highest_rise_Å": 2.81, "kinetic_energy_along_the_normal_eV": 0.23, "binding_that_remains_eV": 0.16, "spare_eV": 0.05, "drift_of_the_total_energy_%_of_the_kick": 0.3}, {"kick_eV": 7.996, "outcome": "O leaves", "after_fs": 44, "steps_calculated": 33, "highest_rise_Å": 2.89, "kinetic_energy_along_the_normal_eV": 2.33, "binding_that_remains_eV": 0.1, "spare_eV": 2.23, "gained_by_changes_of_spin_state_eV": 0.21, "drift_of_the_total_energy_%_of_the_kick": 0.1}], "the_slowest_flight_that_left": {"about": "In r²SCAN, after the kick of 6.101 eV. The rise, the kinetic energy and the pull are along the normal, for the centre of mass of the kicked atoms with any ligands that hung on them, less any that have broken away. Their moment is that within the PAW spheres, which hold only part of it.", "columns": ["fs", "rise_Å", "kinetic_energy_eV", "the_cell's_potential_energy_eV", "pull_back_eV_per_Å", "moment_μB"], "rows": [[6.56, 0.53, 4.53, 1.57, 4.54, 0.0], [14.88, 1.06, 2.36, 3.59, 2.85, 0.92], [25.95, 1.56, 1.26, 4.48, 1.7, 1.18], [39.97, 2.02, 0.65, 4.96, 0.97, 1.33], [62.83, 2.55, 0.31, 5.31, 0.38, 1.43]], "hardest_pull_eV_per_Å": 4.69, "at_a_rise_of_Å": 0.62, "as_O_comes_clear": {"angle_from_the_normal_deg": 52, "kinetic_energy_of_its_sideways_motion_eV": 0.37, "kinetic_energy_of_the_slab_eV": 0.12, "largest_move_of_an_atom_of_the_slab_Å": 0.2}}, "least_energy_of_a_particle_that_could_give_the_kick": {"about": "By the kinematics of one elastic head-on collision, from the r²SCAN threshold. They hold only for one direct hit from behind the atom, as by an electron that has crossed a thin foil, and aren't thresholds for a plasma's ions.", "an_ion_eV": {"He": 9.28, "Ne": 6.02, "Ar": 7.28, "Kr": 11.0, "Xe": 15.3}, "an_electron_keV": 41.6}, "tests_of_the_method": {"The frozen removal energy in r²SCAN on a shifted 3×4 mesh": {"eV": 5.45, "difference_eV": -0.04, "difference_%": -0.8}}, "structure": {"about": "In Å, with atoms counted from 0.", "cell": [[10.788, 0.0, 0.0], [0.0, 8.504, 0.0], [0.0, 0.0, 22.7]], "symbols": ["Ru", "Ru", "Ru", "Ru", "Ru", "Ru", "Ru", "Ru", "Ru", "Ru", "Ru", "Ru", "Ru", "Ru", "Ru", "Ru", "Ru", "Ru", "Ru", "Ru", "Ru", "Ru", "Ru", "Ru", "Ru", "Ru", "Ru", "Ru", "Ru", "Ru", "Ru", "Ru", "Ru", "Ru", "Ru", "Ru", "Ru", "Ru", "Ru", "Ru", "Ru", "Ru", "Ru", "Ru", "Ru", "Ru", "Ru", "Ru", "Ru", "Ru", "Ru", "Ru", "Ru", "Ru", "Ru", "Ru", "Ru", "Ru", "Ru", "Ru", "Ru", "Ru", "Ru", "Ru", "O", "O", "O", "O", "O", "O"], "positions": [[2.697, 1.063, 2.0], [2.697, 5.315, 2.0], [5.394, 1.063, 2.0], [5.394, 5.315, 2.0], [8.091, 1.063, 2.0], [8.091, 5.315, 2.0], [0.0, 1.063, 2.0], [0.0, 5.315, 2.0], [4.045, 3.189, 2.779], [4.045, 7.441, 2.779], [6.742, 3.189, 2.779], [6.742, 7.441, 2.779], [9.44, 3.189, 2.779], [9.44, 7.441, 2.779], [1.348, 3.189, 2.779], [1.348, 7.441, 2.779], [4.046, 1.059, 4.274], [4.045, 5.319, 4.286], [6.743, 1.069, 4.277], [6.733, 5.314, 4.28], [9.438, 1.064, 4.272], [9.441, 5.321, 4.287], [1.347, 1.062, 4.278], [1.354, 5.309, 4.279], [5.394, 3.181, 5.062], [5.396, 7.442, 5.066], [8.089, 3.19, 5.069], [8.082, 7.439, 5.067], [-0.002, 3.185, 5.057], [-0.001, 7.44, 5.061], [2.703, 3.189, 5.053], [2.697, 7.445, 5.05], [5.396, 1.062, 6.687], [5.401, 5.318, 6.678], [8.096, 1.068, 6.678], [8.079, 5.315, 6.691], [-0.001, 1.058, 6.675], [0.0, 5.31, 6.659], [2.697, 1.058, 6.67], [2.7, 5.315, 6.658], [6.742, 3.205, 7.437], [6.747, 7.462, 7.4], [9.438, 3.226, 7.387], [9.433, 7.456, 7.415], [1.355, 3.146, 7.434], [1.341, 7.414, 7.363], [4.053, 3.193, 7.368], [4.038, 7.45, 7.438], [6.746, 1.027, 8.986], [6.722, 5.323, 9.019], [9.43, 1.082, 8.971], [9.471, 5.313, 8.985], [1.353, 0.991, 8.947], [1.367, 5.288, 8.948], [4.058, 1.08, 8.984], [4.014, 5.305, 8.961], [7.977, 3.174, 9.758], [8.24, 7.429, 9.76], [0.135, 3.213, 9.691], [-0.061, 7.467, 9.714], [2.61, 3.249, 9.684], [2.773, 7.44, 9.735], [5.482, 3.193, 9.758], [5.244, 7.434, 9.731], [9.539, 2.234, 10.664], [1.407, -0.04, 10.716], [6.728, 1.955, 10.756], [6.676, 6.506, 10.679], [-1.259, 6.228, 10.774], [3.944, 2.221, 10.678]], "held_atoms": [0, 1, 2, 3, 4, 5, 6, 7, 8, 9, 10, 11, 12, 13, 14, 15], "kicked_atoms": [68], "direction_of_the_kick": [0, 0, 1], "moves_of_over_0.2_Å_by_the_end_of_the_trial_at_6.101_eV": {"O 68": [0.1, 1.27, 2.81]}}, "run_times": ["r²SCAN relaxation in VASP (70 atoms): 1,331 s on 32 vCPUs (AMD EPYC).", "single point in VASP (r²SCAN), 6 runs (69 to 70 atoms): 295 to 2,327 s each on 32 vCPUs (AMD EPYC, Intel Xeon).", "single points of a free atom or molecule in VASP, in several spin states (r²SCAN) (1 atoms): 37 s on 16 vCPUs (AMD EPYC).", "a leg of a r²SCAN trajectory in VASP, 10 runs (70 atoms): 2,138 to 9,003 s each on 32 vCPUs (AMD EPYC, Intel Xeon).", "single points in VASP (r²SCAN, r²SCAN+rVV10, PBEsol, RPBE), 2 runs (69 to 70 atoms): 538 to 1,099 s each on 32 vCPUs (AMD EPYC).", "single points of a free atom or molecule in VASP, in several spin states (r²SCAN, r²SCAN+rVV10, PBEsol, RPBE) (1 atoms): 45 s on 16 vCPUs (AMD EPYC).", "r²SCAN single point in VASP, with Bader's charges by critic2 (70 atoms): 294 s on 32 vCPUs (Intel Xeon)."]}